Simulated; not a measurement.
{"formula": "Ta4Ni2C", "space_group": "Fd-3m", "property": "optical response and colour of a metal", "method": {"name": "r²SCAN", "program": "dft", "known_error": "In our tests on 21 metals, its reflectance near 633 nm missed the measured one by 4 percentage points in the median, but by 19 to 28 in copper, TiN and AuAl₂, and in an earlier test by 38 in VN."}, "notes": ["The spectrum is that of independent particles, without local fields or spin–orbit coupling. The free electrons' damping isn't calculated, but taken as 0.1 eV. The transitions between bands are smeared by 0.1 eV, and their lifetimes, which would smooth peaks and dips, are left out.", "A reflectance is a flat surface's at normal incidence, and the colour is that of its mirror reflection in daylight. They and ε are means over polarisations. The film is free-standing and has that mean ε, and the sunlight is AM1.5G. The sphere is far smaller than the wavelength, and a value for a range is a mean over photon energy.", "The lowest plasmon is taken as the first energy at which ε₁ rises through zero with an ε₂ under 2, or under 5 if that zero is sharp. The strongest peak of energy loss can lie far higher. Over 8 eV ε₁ often grazes zero, so the plasmon can be many eV wide, and another zero could have counted. Its energy hasn't been tested against measurement."], "structure": {"origin_choice": 2, "cell": {"a": 11.615}, "sites": [["Ta", "16c", 0, 0, 0], ["Ta", "48f", 0.4418, 0.125, 0.125], ["Ni", "32e", 0.2051, 0.2051, 0.2051], ["C", "16d", 0.5, 0.5, 0.5]], "relaxed_in": "r²SCAN", "starting_structure": "a calculated one from the Materials Project"}, "values": {"unscreened_plasma_energy_of_free_electrons_eV": 1.84, "lowest_plasmon_eV": 21.34, "interband_onset_eV": null, "reflectance_percent": {"450 nm": 51, "550 nm": 51, "633 nm": 52, "650 nm": 52}, "permittivity_at_633_nm": {"ε1": 7.4, "ε2": 24}, "interband_ε2": {"0.5 eV": 67, "0.75 eV": 44, "1 eV": 34, "1.25 eV": 26, "1.5 eV": 23, "2 eV": 23, "3 eV": 16, "5 eV": 12}, "colour_CIELAB": {"L*": 77, "a*": 1, "b*": 1, "C*": 1}, "sunlight_absorbed_by_an_opaque_piece_percent": 46, "daylight_through_a_10_nm_film_percent": 21, "absorption_of_a_small_sphere_in_water_um2_per_um3": {"400 to 700 nm": 11, "700 to 1350 nm": 4.8}, "mean_interband_ε2_from_800_to_2500_nm": 36}, "ground_state": {"method": "r²SCAN", "program": "dft", "energy_above_hull_meV_per_atom": 0, "magnetic_order": "none"}, "notes_on_the_results": {"notes": ["The mean ε₁ first rises through zero at 0.73 eV, but with an ε₂ of 46 that is too damped to count as a plasmon. The lowest zero that is sharp, or has little loss, is the plasmon at 21.34 eV.", "The mean ε₂ of the transitions between bands is already over 1 at 0.3 eV, the lowest energy that is looked at, so no onset is given. A clear window, in which it stays under 1 just above the plasmon, is looked for only where the plasmon lies under 5 eV.", "The absorption of a small sphere of it in water has no strong, clear peak between 0.5 and 5 eV, but rises to 44 μm² per μm³ by 5 eV. The sphere's plasmon needs ε₁ near −3.5 and a small ε₂."]}, "run_times": {"this_property": ["r²SCAN single point with independent-particle optics (28 atoms, 6×6×6 k-mesh, 241 empty bands): 26 min on 16 vCPUs (AMD EPYC)."]}}